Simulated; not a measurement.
{"formula": "LiNbO3", "space_group": "R3c", "property": "piezoelectric response", "method": {"name": "r²SCAN, from the Berry phases and stresses of strained cells, the Born charges and the vibrations at Γ, at 0 K", "program": "dft", "known_error": "In our tests of r²SCAN on three crystals like wurtzite, d₃₃ was 2 to 20% from the measured one, and a soft crystal's coefficients, or those whose electrons' and atoms' parts largely cancel, can be much further off."}, "notes": ["The coefficients are the independent ones of one domain, in Voigt's notation, with x along a and y in the plane of a and b. e is for a held strain, and d for a free crystal.", "The remaining notes are on the crystal's structure and ground state.", "In a wide-gap oxide of Ti, V, Nb, Ta, Mo or W, the gap in r²SCAN is typically 0 to 15% below the measured edge of absorption, by our tests."], "structure": {"cell": {"a": 5.138, "c": 13.885}, "sites": [["Li", "6a", 0, 0, 0], ["Nb", "6a", 0, 0, 0.218], ["O", "18b", 0.0448, 0.3436, 0.281]], "relaxed_in": "r²SCAN", "starting_structure": "a measured one from the Crystallography Open Database"}, "values": {"largest_longitudinal_e_C_per_m2": 4.77, "largest_longitudinal_d_pC_per_N": 42.6, "largest_shear_d_pC_per_N": 85.0, "size_of_hydrostatic_d_pC_per_N": 6.7, "largest_longitudinal_g_mV_m_per_N": 75.3, "largest_thickness_coupling_k2_percent": 28.5, "largest_shear_thickness_coupling_k2_percent": 51.9, "largest_clamped_film_e31f_C_per_m2": 4.57, "largest_harvesting_figure_GPa": 48.3, "e_C_per_m2": {"e15": 3.73, "e22": 2.47, "e31": 0.42, "e33": 1.72}, "d_pC_per_N": {"d15": 71.9, "d22": 22.7, "d31": -0.3, "d33": 7.3}, "elastic_constants_GPa": {"C11": 207, "C12": 62.2, "C13": 69.2, "C33": 241, "C44": 59.0, "C14": 11.3}}, "measured": ["Measured: C11 203 GPa (single crystal).", "Measured: C11 202 GPa (single crystal, 298 K).", "Measured: C12 53 GPa (single crystal).", "Measured: C12 53 GPa (trigonal, single crystal, 298 K).", "Measured: C13 75 GPa (single crystal, constant field).", "Measured: C13 75 GPa (trigonal, single crystal, 293 K, ultrasonic).", "Measured: C33 242.4 GPa (single crystal).", "Measured: C33 251.7 GPa (trigonal, single crystal, 293 K, ultrasonic).", "Measured: C33 245 GPa (single crystal, constant field).", "Measured: C44 60 GPa (trigonal, 298 K).", "Measured: C44 59.5 GPa (trigonal ferroelectric, point group 3m, single crystal, 298 K, impedance spectroscopy resonance).", "Measured: C44 60 GPa (single crystal, constant field).", "Measured: piezoelectric coefficient d15 69 pC/N (trigonal, 298 K).", "Measured: piezoelectric coefficient d15 66.38 pC/N (single crystal).", "Measured: piezoelectric coefficient d15 68 pC/N (trigonal (3m), single crystal).", "Measured: piezoelectric coefficient d31 -0.85 pC/N (single crystal).", "Measured: piezoelectric coefficient d31 -1 pC/N (rhombohedral, single crystal).", "Measured: piezoelectric coefficient d33 6 pC/N (trigonal (3m), single crystal).", "Measured: piezoelectric coefficient d33 6 pC/N (single crystal, stoichiometric).", "Measured: piezoelectric coefficient e15 3.7 C/m² (single crystal).", "Measured: piezoelectric coefficient e15 3.76 C/m² (single crystal).", "Measured: piezoelectric coefficient e15 3.7 C/m² (single crystal, Z-cut, standard crystal axes).", "Measured: piezoelectric coefficient e31 0.23 C/m² (single crystal).", "Measured: piezoelectric coefficient e31 0.3 C/m² (single crystal, 299 K).", "Measured: piezoelectric coefficient e33 1.72 C/m² (single crystal).", "Measured: piezoelectric coefficient e33 1.8 C/m² (single crystal, shock compression)."], "ground_state": {"method": "r²SCAN", "program": "dft", "energy_above_hull_meV_per_atom": 0, "magnetic_order": "none"}, "notes_on_the_results": {"notes": ["The longitudinal e is largest in size along (x, y, z) = (0.00, 0.86, 0.50), at +4.77 C/m². Of that, −0.14 comes from the electrons with the atoms held, and +4.91 from the atoms' shifts.", "A plate's most nearly longitudinal thickness vibration has a coupling k² of up to 28.5%, with the plate's normal along (x, y, z) = (0.00, 0.86, 0.51). Along it, the static permittivity with the cell held is 35.5, and the stiffness against stretching is 187 GPa. A shear thickness vibration's k² is up to 51.9%, with the normal along a.", "In a film that its substrate holds in the plane, the transverse coefficient e₃₁,f, which is the charge on its faces for a stretch in the plane, is up to 4.57 C/m² in size, with the film's normal along (x, y, z) = (0.34, 0.80, 0.49). The harvesting figure e₃₁,f²/ε is up to 48.3 GPa, with the normal along (x, y, z) = (0.00, −0.74, 0.67), where the film's relative permittivity is 39.4.", "In size, the largest longitudinal d is 42.6 pC/N, along (x, y, z) = (0.00, 0.88, 0.47). The largest voltage coefficient g of a plate with electrodes on its faces, which is d over the free crystal's permittivity, both along its normal, is 75.3 mV m/N, along (x, y, z) = (0.00, 0.73, 0.68). The largest shear coefficient of any cut is 85.0 pC/N in size, with the field along a, and the shear in a plane that contains the field. The hydrostatic coefficient, which is the polarisation that an equal pressure on all sides gives, is 6.7 pC/N in size. For a field along the polar axis, in whichever sense gives the larger result, the least of the three principal strain coefficients is −0.3 pC/N. That is no further from zero than its error of 0.8 pC/N, so its sign isn't settled."]}, "run_times": {"this_property": ["r²SCAN DFPT Γ-point phonons, permittivity and Born charges with their ground state (10 atoms, 108 k-points, 144-point k-mesh for the field's response in a reduced basis): 69 s on 16 vCPUs (AMD EPYC).", "r²SCAN single point with Berry-phase polarisation, 5 runs (10 atoms, 5×5×5 k-mesh): 6 to 11 s each on 4 vCPUs (AMD EPYC), summing to 48 s.", "Together these used 22 vCPU-minutes."]}}